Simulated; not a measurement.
{"formula": "BaAgSF", "space_group": "P4/nmm", "property": "point defect", "of": {"defect": "Sr on Ag's site"}, "method": {"name": "HSE06 supercell at one k-point, with the atoms held where r²SCAN left them after a search in PBEsol, and corrected for its size", "program": "VASP 6.6.1, with our DFT code for the band gap and the permittivities, and pydefect 0.10.1 for the correction"}, "notes": ["Charges from +1 to −3 were calculated, in a supercell of 48 atoms whose images lie 9.5 Å apart. There, at one mean-value k-point, away from Γ, VASP relaxed 18 defect structures with PBEsol, and then, with r²SCAN, the best at each charge that the defect held. A relaxation stops, often at its first step in the second functional, once it is predicted to gain under 4 meV more in the first or 8 meV in the second, and that gain is counted. One that runs out of steps may have up to 50 meV left. The size correction (after Kumagai and Oba) uses a static permittivity of 12.3 to 17.7 by axis.", "Only the nearest neighbours are listed, so longer bonds may be left out.", "The remaining notes are on the crystal's structure and ground state.", "r²SCAN puts Cu's and Ag's filled d levels too high, so such a compound's gap is typically 0.6 to 1.1 eV too narrow, and can close."], "caution": "Some of these results are doubtful; see the notes after them.", "structure": {"origin_choice": 2, "cell": {"a": 4.245, "c": 9.37}, "sites": [["Ag", "2a", 0.75, 0.25, 0], ["Ba", "2c", 0.25, 0.25, 0.3339], ["S", "2c", 0.25, 0.25, 0.8239], ["F", "2b", 0.75, 0.25, 0.5]], "relaxed_in": "r²SCAN", "starting_structure": "a calculated one from the Materials Project"}, "values": {"host_band_gap_eV": 2.52, "stable_charges": [1, 0], "further_charges_may_be_stable": true, "transition_levels": [{"charges": "+1/0", "above_valence_band_eV": 2.5, "below_conduction_band_eV": 0.02, "kind": "shallow donor"}]}, "ground_state": {"method": "r²SCAN", "program": "our DFT code", "energy_above_hull_meV_per_atom": 0, "magnetic_order": "none"}, "notes_on_the_results": {"notes": ["VASP then ran HSE06 on four of the defect's structures and on the perfect cell, with the atoms held. Those are the states that were stable in r²SCAN or might become so, and the hybrid hasn't tested any other charge. The valence-band top is the perfect cell's highest level, moved by r²SCAN's step from its k-point to the true top, and the gap of 2.5 eV is HSE06's by our DFT code.", "As the Fermi level rises through the gap, the defect's charge goes from +1 to 0. (+1/0) is shallow: no deeper state of its electron was found, and a hydrogen-like model with a calculated band mass of 0.42 free-electron masses binds it by roughly 0.023 eV. No negative state was found to be stable in the gap (but no starting structure put a second electron into the first one's distortion).", "Counting from the valence-band top, the study from r²SCAN's energies, in the same gap, has (+1/0) at 2.25 eV. That study's energy at a charge of 0 isn't plain r²SCAN's, whose self-interaction tends to spread a carrier. The trapped electron's energy is taken from its orbital, as calculated in the same structure without that carrier. Not all of that study's levels are settled.", "At a charge of +1, it has 4 S at 2.79 Å and 4 Ag at 3.18 to 3.37 Å, where Ag had 4 S at 2.69 Å and 4 Ag at 3.00 Å.", "A shallow level's depth isn't the hybrid's own, since the model takes its mass and permittivity from the study in r²SCAN. HSE06 often makes so wide a gap too narrow, by a few tenths of an eV or, in the widest, by over 2 eV, so levels may lie further from one edge or both than is given, and one just inside the true gap may be missed."], "on_the_method": {"known_error": "Twenty donors' levels were 0.13 eV from measured ones on average, but the eight deeper than 0.1 eV were 0.3 off and the worst 1.2."}}, "run_times": {"this_property": ["Our DFT code, r²SCAN single point (8 atoms, 64 k-points): 4 s on 4 vCPUs (Intel Xeon 6975P-C).", "Our DFT code, HSE06 single point (8 atoms, 64 k-points): 10 s on 16 vCPUs (AMD EPYC).", "Our DFT code, r²SCAN single point with band energies (8 atoms, 147 k-points, bands at 4 k-points): 12 s on 4 vCPUs (Intel Xeon Platinum 8259CL).", "Our DFT code, r²SCAN DFPT Γ-point phonons, permittivity and Born charges with their ground state (8 atoms, 100 k-points, further k-points of its own for the field's response): 27 s on 16 vCPUs (AMD EPYC).", "pydefect, finite-size charge corrections, 27 runs: 2 to 5 s each on 4 vCPUs (AMD EPYC), summing to 71 s.", "Its runs, timed or not, include those on the perfect crystal, and the semilocal search for the defect's structures."]}}